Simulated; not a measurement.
{"formula": "LaYScTe3", "space_group": "P2_1/m", "property": "band gap", "method": {"name": "HSE06, without phonons or spin–orbit coupling", "program": "dft", "known_error": "In our tests HSE06 left no gap in two magnets that are measured to have one of about 1 eV or more."}, "notes": ["The calculation keeps the crystal's symmetry, so it could miss a gap that needs orbitals or charges to order, or atoms to pair.", "The remaining notes are on the crystal's structure and ground state.", "r²SCAN+rVV10 can give a metal moments that are too large, or that the real one lacks, and can choose the wrong order."], "structure": {"cell": {"a": 8.792, "b": 4.355, "c": 9.965, "beta": 106.26}, "sites": [["La", "2e", 0.1893, 0.25, 0.2377], ["Y", "2e", 0.6774, 0.25, 0.1656], ["Sc", "2e", 0.0912, 0.25, 0.5919], ["Te", "2e", 0.0927, 0.25, 0.8822], ["Te", "2e", 0.57, 0.25, 0.8389], ["Te", "2e", 0.7351, 0.25, 0.4982]], "relaxed_in": "r²SCAN+rVV10", "starting_structure": "a calculated one from the Alexandria database"}, "values": {"band_gap_eV": 0.0, "sizes_of_the_largest_moments_within_atomic_spheres_μB": {"Sc": 0.58, "Y": 0.18}}, "ground_state": {"method": "r²SCAN+rVV10", "program": "dft", "energy_above_hull_meV_per_atom": 97, "band_gap_eV": 0.0, "band_gap_with_spin_orbit_eV": 0.0, "magnetic_order": "ferromagnetic"}, "notes_on_the_results": {"notes": ["Neither spin has a gap at the Fermi level in HSE06."]}, "run_times": {"this_property": ["HSE06 single point with band energies (12 atoms, 48 k-points, bands at 10 k-points, spin-polarised): 94 s on 16 vCPUs (AMD EPYC)."]}}